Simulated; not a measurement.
{"formula": "AgCuSe3", "space_group": "C2/c", "property": "plasma frequency and Fermi velocity", "method": {"name": "r²SCAN", "program": "The DFT code and BoltzTraP2 26.3.1", "known_error": "In our tests on 28 metals, its plasma frequencies missed the measured ones by 13% in the median and were mostly too high, most of all in the magnets Fe and FeSn, at 1.7 and 2.6 times the measured."}, "notes": ["BoltzTraP2 interpolated the bands from 340 irreducible k-points. The sums over the Fermi surface are at 300 K, without spin–orbit coupling. The plasma frequency is Drude's, unscreened. All electrons are taken to have one mean free path λ, which isn't calculated. Correlations that make electrons heavier are left out."], "structure": {"cell": {"a": 8.521, "b": 14.604, "c": 8.411, "beta": 120.08}, "sites": [["Ag", "4e", 0, -0.0064, 0.25], ["Ag", "4e", 0, 0.6455, 0.25], ["Cu", "8f", 0.1599, 0.3454, 0.3977], ["Se", "8f", 0.0345, 0.1208, 0.5081], ["Se", "8f", 0.0724, 0.275, 0.0677], ["Se", "8f", 0.1319, 0.4985, 0.9882]], "relaxed_in": "r²SCAN", "starting_structure": "a calculated one from the Alexandria database"}, "values": {"plasma_frequency_eV": 2.02, "rms_fermi_velocity_1e5_m_per_s": 3.09, "resistivity_times_mean_free_path_1e-16_ohm_m2": 39.6, "lowest_plasma_frequency_eV": 1.68, "highest_plasma_frequency_eV": 2.34, "resistivity_times_mean_free_path_along_best_axis_1e-16_ohm_m2": 32.1, "resistivity_times_mean_free_path_along_worst_axis_1e-16_ohm_m2": 52.4}, "ground_state": {"method": "r²SCAN", "program": "dft", "energy_above_hull_meV_per_atom": 112, "magnetic_order": "none"}, "notes_on_the_results": {"notes": ["The plasma frequency is 2.34 eV along b, 2.00 at 20° from the normal to the ab plane and 1.68 at 20° from a, with a root mean square of 2.02. On their own k-mesh, these sums have 0.37 states per eV and atom at the Fermi level.", "The resistivity times λ is 32.1 × 10⁻¹⁶ Ω m² along b, 39.1 at 19° from the normal to the ab plane and 52.4 at 19° from a, with a harmonic mean of 39.6."]}, "run_times": {"this_property": ["r²SCAN single point with band energies (20 atoms, 96 k-points, bands at 63 k-points): 2.0 min on 4 vCPUs (Intel Xeon 6975P-C).", "r²SCAN single point with band energies, 4 runs (20 atoms, 96 k-points): from 73 s (bands at 320 k-points) to 2.2 min (bands at 150 k-points) on 16 vCPUs, summing to 7.2 min.", "BoltzTraP2, band interpolation and Boltzmann transport, 3 runs (20 atoms, 7 bands): from 3 s (63 irreducible k-points) to 3 s (340 irreducible k-points) on 4 vCPUs (AMD EPYC), summing to 9 s.", "Together these used 2.1 vCPU-hours."]}}